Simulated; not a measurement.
{"formula": "GdYBr6", "space_group": "C2", "property": "band gap", "method": {"name": "HSE06, without phonons or spin–orbit coupling", "program": "dft", "known_error": "In our tests on ten ionic halides to which it gave 4 to 6 eV, HSE06 was 1.1 to 2.6 eV narrower than the measured band gap."}, "notes": ["The least direct gap is taken within one spin.", "HSE06 with spin–orbit coupling isn't set up here for magnets.", "Coordinates of k are in the reciprocal axes of the conventional cell.", "The remaining notes are on the crystal's structure and ground state.", "r²SCAN+rVV10 can choose the wrong magnetic order, or give one to a crystal that really has none."], "caution": "The crystal's structure or ground state is in some doubt; see the notes after the results.", "values": {"band_gap_eV": 4.64, "gap_type": "indirect", "valence_top_at": "Γ", "conduction_bottom_at": "zone-boundary point k = (0, 1, 0)", "least_direct_gap_eV": 4.72, "least_direct_gap_at": "zone-boundary point k = (0, 1, 0)", "band_gap_with_spin_orbit_eV": null}, "structure": {"cell": {"a": 7.129, "b": 12.315, "c": 6.783, "beta": 110.45}, "sites": [["Gd", "2a", 0, 0, 0], ["Y", "2a", 0, 0.6672, 0], ["Br", "4c", 0.2413, 0.6605, 0.7522], ["Br", "4c", 0.2306, 0.832, 0.2548], ["Br", "4c", 0.2457, 0.0086, 0.7515]], "relaxed_in": "r²SCAN+rVV10", "starting_structure": "a calculated one from the Open Quantum Materials Database"}, "ground_state": {"method": "r²SCAN+rVV10", "program": "dft", "energy_above_hull_meV_per_atom": 14, "band_gap_eV": 3.37, "magnetic_order": "ferromagnetic", "kind_of_order_is_decided_in_this_method": false}, "notes_on_the_results": {"notes": ["Both edges belong to the majority spin.", "The remaining notes are on the crystal's structure and ground state.", "The magnetic order is undecided, since the lowest states are too close to rank with confidence.", "The gap depends on the order: in r²SCAN+rVV10 and on the same k-points, another state, with opposed spins and no net moment, has a gap that is 0.05 eV wider."]}, "run_times": {"this_property": ["HSE06 single point with band energies (8 atoms, 3×3×3 k-mesh, bands at 6 k-points, spin-polarised): 27 s on 16 vCPUs (AMD EPYC)."]}}